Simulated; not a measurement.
{"formula": "Nb2FeSi2", "space_group": "C2/m", "property": "orbital make-up of the electronic states", "method": {"name": "r²SCAN, with Löwdin's projections of the states", "program": "our DFT code", "known_error": "In our tests on 61 crystals, our DFT code and VASP agreed within 0.05 eV on a centre and 1 point on a share nine times in ten, but another choice of orbitals often changes a share by 10 to 60% of itself, and typically moves a centre by 0.1 eV, or by 0.3 for an early metal's d and 0.7 for a metal's p."}, "notes": ["Our DFT code projects the states on free atoms' orbitals, made orthogonal by Löwdin's method, and our own script averages over energy, so counts and shares are approximate.", "A shell's centre is the mean energy of the middle 80% of its filled states, over all its element's atoms, and its marks are the means around their 10% and 90% points. Its count includes its share of the bonds, so a formally empty shell has one too.", "Energies are from the Fermi level, and states are counted down to −12 eV, or −17 for Nb 4d and Si 3p. A shell may have gaps between its marks, so its centre is a mean and needn't be a level. Weight in a distant band can pull a mark far out, and the centre too.", "Densities of states are of both spins, and are converged to about 5%, except beside narrow peaks and in dips. Those at the Fermi level are averaged over about 0.1 eV, so beside a steep edge they take in its tail.", "The rest of the states lies in shells that aren't named, such as most elements' outer s, or in no orbital, as between the atoms. Most metals' empty p shells aren't projected on, so their neighbours' counts and shares take in part of that weight.", "The remaining notes are on the crystal's structure and ground state.", "r²SCAN puts the magnetic metals Cr, Fe and Co too low in energy beside many of their compounds, so one that has been made can seem unstable, most of all where that element is among its competing phases.", "r²SCAN can give a metal moments that are too large, or that the real one lacks, and can choose the wrong order."], "caution": "The crystal's structure or ground state is in some doubt; see the notes after the results.", "values": {"filled_shells": {"Nb 4d": {"electrons_per_atom": 4.4, "centre_eV": -2.64, "lower_mark_eV": -6.4, "upper_mark_eV": -0.5}, "Fe 3d": {"electrons_per_atom": 7.0, "centre_eV": -2.13, "lower_mark_eV": -4.3, "upper_mark_eV": -0.5}, "Si 3p": {"electrons_per_atom": 2.9, "centre_eV": -4.05, "lower_mark_eV": -7.0, "upper_mark_eV": -1.9}}, "states_at_the_fermi_level_per_eV_per_atom": 0.5, "mean_states_per_eV_per_atom_in_ranges_from_the_fermi_level": {"−1.5 to 0 eV": 0.73, "−0.3 to 0 eV": 0.64, "0 to 0.3 eV": 0.36, "0 to 1.5 eV": 0.57}, "shares_at_the_fermi_level_percent": {"Nb 4d": 54, "Fe 3d": 34, "Si 3p": 6, "the rest": 6}, "states_at_the_fermi_level_per_eV_per_atom_of_its_element": {"Nb 4d": 0.68, "Fe 3d": 0.87, "Si 3p": 0.072}}, "structure": {"cell": {"a": 9.621, "b": 3.734, "c": 9.093, "beta": 118.86}, "sites": [["Nb", "4i", 0.0075, 0, 0.1759], ["Nb", "4i", 0.1892, 0, 0.6008], ["Fe", "4i", 0.2798, 0, 0.126], ["Si", "4i", 0.3566, 0, 0.9271], ["Si", "4i", 0.4842, 0, 0.6216]], "relaxed_in": "r²SCAN", "starting_structure": "a calculated one from the Open Quantum Materials Database"}, "ground_state": {"method": "r²SCAN", "program": "our DFT code", "energy_above_hull_meV_per_atom": 48, "magnetic_order": "antiferromagnetic"}, "notes_on_the_results": {"notes": ["Within 1.5 eV of the Fermi level the density of states, per eV and atom and averaged over about 0.1 eV, is highest (0.91) at −1.45 eV. Within 1.5 eV of the Fermi level it is lowest (0.33) at +0.15 eV.", "The remaining notes are on the crystal's structure and ground state.", "Another structure of this formula, one built by analogy with a form of Nb₂NiSi₂, in space group Immm, lies 33 meV per atom below the crystal."]}, "run_times": {"this_property": ["Our DFT code, r²SCAN single point with density of states (20 atoms, 250 k-points, 1,152-point k-mesh for the density of states, spin-polarised): 2.1 min on 16 vCPUs (AMD EPYC)."]}}